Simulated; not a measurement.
{"formula": "LaCo2Si2", "space_group": "P4/nmm", "property": "electric field gradients and quadrupole couplings", "method": {"name": "r²SCAN", "program": "dft", "known_error": "In our tests on 74 crystals, none a known magnet or with a U, 83 quadrupole couplings lay typically 10% from the measured ones, but small ones can be far off, and in four salts with nearly degenerate d orbitals Fe's Mössbauer splittings were mostly 1.6 to 3 times too large."}, "notes": ["The gradients are for atoms at rest. Vzz is the tensor's principal value of largest size. A coupling is the size of eQVzz/h, for the isotope's tabulated quadrupole moment Q (Stone, IAEA, INDC(NDS)-0833, 2021). A site's number counts its element's sites in the structure's order.", "The gradients are those of the magnetic state, whose order, uneven filling of the orbitals or slight distortion can give a site a gradient or an asymmetry that the structure's symmetry forbids. Where it makes a site's atoms differ, the largest is given. An NQR line leaves out the hyperfine field of that order, which would split it.", "The remaining notes are on the crystal's structure and ground state.", "r²SCAN puts the magnetic metals Cr, Fe and Co too low in energy beside many of their compounds, so one that has been made can seem unstable, most of all where that element is among its competing phases."], "caution": "Some of these results are doubtful; see the notes after them.", "values": {"sites": {"La": {"Vzz_1e21_V_per_m2": 3.6, "asymmetry": 0.3, "isotope": "139La", "quadrupole_coupling_size_MHz": 17.9, "highest_NQR_line_MHz": 3.81}, "Co1": {"Vzz_1e21_V_per_m2": -3.67, "asymmetry": 0.27, "Vzz_axis": "along c", "isotope": "59Co", "quadrupole_coupling_size_MHz": 37.2, "highest_NQR_line_MHz": 7.92}, "Co2": {"Vzz_1e21_V_per_m2": 1.44, "asymmetry": 0.29, "Vzz_axis": "at right angles to c", "isotope": "59Co", "quadrupole_coupling_size_MHz": 14.7, "highest_NQR_line_MHz": 3.12}, "Si1": {"Vzz_1e21_V_per_m2": -3.84, "asymmetry": 0.01}, "Si2": {"Vzz_1e21_V_per_m2": -0.17, "asymmetry": 0.42}}}, "structure": {"origin_choice": 2, "cell": {"a": 4.008, "c": 9.828}, "sites": [["La", "2c", 0.25, 0.25, 0.2547], ["Co", "2a", 0.75, 0.25, 0], ["Co", "2c", 0.25, 0.25, 0.626], ["Si", "2b", 0.75, 0.25, 0.5], ["Si", "2c", 0.25, 0.25, 0.8811]], "relaxed_in": "r²SCAN", "starting_structure": "a calculated one from the Alexandria database"}, "ground_state": {"method": "r²SCAN", "program": "dft", "energy_above_hull_meV_per_atom": 94, "magnetic_order": "antiferromagnetic"}, "notes_on_the_results": {"notes": ["By Löwdin's projections, Co1's d orbitals hold 7.98 electrons, and dxy + dx²−y² − (dxz + dyz)/2 − dz² is −0.24, with z along the axis of Vzz; Co2's d orbitals hold 7.98 electrons, and dxy + dx²−y² − (dxz + dyz)/2 − dz² is +0.01, with z along the axis of Vzz. These counts move charge from anions to cations, so they compare only between sites with like neighbours, and to about 0.03 electron. A positive imbalance makes Vzz more positive, but uneven p orbitals, which aren't counted, often outweigh it.", "At La, Si1 and Si2, a coarser mesh of k-points may change the gradient by up to a quarter, or by 0.04 × 10²¹ V/m² where it is small.", "The remaining notes are on the crystal's structure and ground state.", "The crystal lies 94 meV per atom above another structure of this formula, a measured one (COD 1521864) in space group I4/mmm.", "DFT often gives a metal weak moments that the real one lacks, so this one's may not be real.", "In its magnetic order, a distortion strains the crystal by up to 0.6%, which is averaged out in the structure that is given."]}, "run_times": {"this_property": ["r²SCAN single point with electric field gradients, 2 runs (40 atoms, spin-polarised): 1.7 min (96 k-points) and 3.1 min (168 k-points) on 16 vCPUs.", "r²SCAN single point (40 atoms, 144 k-points, spin-polarised): 2.0 min on 16 vCPUs (AMD EPYC).", "Together these used 1.8 vCPU-hours."]}}